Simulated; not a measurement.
{"formula": "Ag2CdGeS4", "space_group": "Pna2_1", "property": "spin–orbit splittings at the band edges", "method": {"name": "r²SCAN with spin–orbit coupling", "program": "dft", "known_error": "In our tests on 11 semiconductors with no atom heavier than tellurium, r²SCAN's split-off energies were typically 5% under the measured ones (in Carrier and Wei, arXiv:cond-mat/0403409), while its gaps are usually too narrow, and its spin splittings have had only one test against measurement (Sakano et al., arXiv:1205.3005)."}, "notes": ["The bands, and so the gap, were made self-consistent with spin–orbit coupling, with no atom moved.", "The remaining notes are on the crystal's structure and ground state.", "r²SCAN puts Cu's and Ag's filled d levels too high, so such a compound's gap is typically 0.6 to 1.1 eV too narrow, and can close."], "structure": {"cell": {"a": 13.821, "b": 8.041, "c": 6.639}, "sites": [["Ag", "4a", 0.0758, 0.2413, 0], ["Ag", "4a", 0.1604, 0.9995, 0.482], ["Cd", "4a", 0.1583, 0.4877, 0.4908], ["Ge", "4a", 0.0902, 0.7424, 0.9971], ["S", "4a", 0.0606, 0.2417, 0.615], ["S", "4a", 0.092, 0.7455, 0.6621], ["S", "4a", 0.164, 0.5132, 0.1074], ["S", "4a", 0.1648, 0.973, 0.1041]], "relaxed_in": "r²SCAN", "starting_structure": "a calculated one from the Materials Project"}, "values": {"r²SCAN_gap_without_the_coupling_eV": 1.32, "r²SCAN_gap_with_the_coupling_eV": 1.3, "valence_top_at": "Γ", "conduction_bottom_at": "Γ", "valence_spin_splitting_meV": 0, "valence_spin_splitting_coefficient_α_eV_Å": "under 0.05", "conduction_spin_splitting_meV": 0, "conduction_spin_splitting_coefficient_α_eV_Å": "under 0.05"}, "measured": ["Measured: band gap 2.32 eV (UV/vis/NIR diffuse reflectance).", "Measured: band gap 2.32 eV (orthorhombic, Pna2_1)."], "ground_state": {"method": "r²SCAN", "program": "dft", "energy_above_hull_meV_per_atom": 0, "magnetic_order": "none"}, "notes_on_the_results": {"notes": ["Without the coupling, neither edge is a threefold level that lies clear of the other bands, so no split-off energy is given.", "Spins at the valence edge: the band's two branches lie within 1 meV of each other. Near Γ they have no splitting that is linear in k, or one with a coefficient under 0.05 eV Å. The fit gives about 0.047, which is too small to be resolved here.", "Spins at the conduction edge: the band's two branches lie within 1 meV of each other. Near Γ they have no splitting that is linear in k, or one with a coefficient under 0.05 eV Å. The fit gives about 0.020, which is too small to be resolved here."]}, "run_times": {"this_property": ["r²SCAN+SOC single point with band energies (32 atoms, 18 k-points, with a search for the band edges over many further k-points): 5.2 min on 16 vCPUs (AMD EPYC)."]}}